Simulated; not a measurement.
{"formula": "Fe7C3", "space_group": "Pnma", "property": "relaxed structure and ground state", "method": {"name": "optB86b-vdW", "program": "VASP 6.6.1", "in_general": "The crystal is relaxed with density functional theory in VASP, a plane-wave PAW code, using optB86b-vdW, a nonlocal van der Waals functional, with spin. DFT starts from a learned potential's guess (PET-MAD or PET-OMat) where that lies near the starting structure, and from the starting structure too where the guess goes far. A few collinear magnetic orders are tried wherever a moment survives, and the relaxation keeps the starting symmetry unless such an order lowers it. All this is at 0 K, for perfectly ordered crystals, without zero-point energy, spin–orbit coupling or a Hubbard U. VASP gives the energies, forces and stresses, and our own optimiser moves the atoms and the cell, with the stress corrected for the finite cutoff.", "caveats": ["This functional's exchange is a GGA's, which makes a magnetic insulator's gap far too narrow, or closes it. In our test rev-vdW-DF2 gave NiCl₂ 1.0 eV, where HSE06 gave 4.2."]}, "notes": ["This functional's exchange is a GGA's, which makes a magnetic insulator's gap far too narrow, or closes it. In our test rev-vdW-DF2 gave NiCl₂ 1.0 eV, where HSE06 gave 4.2."], "structure": {"cell": {"a": 4.485, "b": 6.806, "c": 11.646}, "sites": [["Fe", "4c", 0.079, 0.25, 0.1276], ["Fe", "4c", 0.2732, 0.25, 0.912], ["Fe", "4c", 0.2913, 0.25, 0.699], ["Fe", "8d", 0.0613, 0.0639, 0.3083], ["Fe", "8d", 0.249, 0.5661, 0.0156], ["C", "4c", 0.4689, 0.25, 0.062], ["C", "8d", 0.0409, 0.0267, 0.8529]], "relaxed_in": "optB86b-vdW", "starting_structure": "a calculated one from the Materials Project", "before_relaxation": {"space_group": "Pnma", "cell": {"a": 4.517, "b": 6.857, "c": 11.762}, "sites": [["Fe", "4c", 0.077, 0.25, 0.1279], ["Fe", "4c", 0.2754, 0.25, 0.9123], ["Fe", "4c", 0.3022, 0.25, 0.6994], ["Fe", "8d", 0.058, 0.0637, 0.309], ["Fe", "8d", 0.2476, 0.5663, 0.0162], ["C", "4c", 0.4674, 0.25, 0.0613], ["C", "8d", 0.0436, 0.0261, 0.8521]]}}, "values": {"volume_Å3_per_atom": 8.89, "density_g_per_cm3": 7.98, "band_gap_eV": 0.0, "magnetic_order": "ferromagnetic", "net_spin_moment_μB_per_formula_unit": 11.67, "largest_atomic_spin_moment_μB": 1.83}, "notes_on_the_results": {"notes": ["Relaxed Fe₇C₃: space group Pnma, 40 atoms in the primitive cell, 8.89 Å³ per atom, 7.98 g/cm³", "Neighbours: Fe1 has 3 C (1 at 1.91 and 2 at 1.97 Å) and 11 Fe at 2.46 to 2.75 Å. Fe2 has 3 C (1 at 1.96 and 2 at 1.97 Å) and 12 Fe at 2.47 to 2.79 Å. Fe3 has 4 C (2 at 1.98 and 2 at 2.60 Å, the nearest two 100° apart) and 11 Fe at 2.48 to 2.66 Å. Fe4 has 3 C (1 at 1.96, 1 at 2.01 and 1 at 2.03 Å) and 11 Fe at 2.46 to 2.75 Å. Fe5 has 4 C at 2.00 to 2.43 Å and 11 Fe at 2.44 to 2.79 Å. C1 has 8 Fe (6 at 1.91 to 2.01 and 2 at 2.43 Å). C2 has 8 Fe (7 at 1.96 to 2.20 and 1 at 2.60 Å).", "Elemental Fe couldn't be calculated in optB86b-vdW, so there is no formation energy.", "Magnetism: ferromagnetic, with a net moment of 11.67 μB per formula unit (μ₀M = 1.530 T). The moments within atomic spheres, whose radii are about 0.4 of each atom's shortest bond and so grow with it, are Fe1 1.39, Fe2 1.57, Fe3 1.65, Fe4 1.60, Fe5 1.83, C1 −0.10, C2 −0.11 μB.", "This is the lowest state found from 36 collinear starts (two more did not converge). On the structure relaxed from parallel spins, rougher runs with fewer k-points give the states these energies in meV per Fe, by the share of pairs that are opposed: parallel, 0; none of Fe5–Fe5 at 2.44 Å, all of Fe1–Fe4 at 2.46 Å, all of Fe2–Fe3 at 2.48 Å and none of Fe1–Fe5 at 2.55 Å, +39; all of Fe5–Fe5 at 2.44 Å, none of Fe1–Fe4 at 2.46 Å, none of Fe2–Fe3 at 2.48 Å and all of Fe1–Fe5 at 2.55 Å, +51. With each relaxed and with the full k-points, the best other state lies 35 meV per Fe higher. The list leaves out further states, from +63 up.", "Band gap (optB86b-vdW): none, so it is a metal. The density of states at the Fermi level, averaged over about 0.1 eV, is 0.77 per eV per atom. Its spin polarisation is 41%, in favour of the minority spin."]}, "run_times": {"this_calculation": ["The learned potential PET-OMat, first guess at the structure, which DFT may not use (40 atoms): 9 s on 4 vCPUs (AMD EPYC).", "VASP, optB86b-vdW single point, 41 runs: from 7.9 min (40 atoms, 12 k-points, spin-polarised, light settings) to 3.9 h (40 atoms, 72 k-points, spin-polarised, light settings) on 32 vCPUs, summing to 58 h.", "The learned potential PET-OMat, finite-difference Hessian to precondition DFT's relaxation, 4 runs (40 atoms): 12 to 16 s each on 4 vCPUs, summing to 52 s.", "VASP, optB86b-vdW relaxation, 4 runs (40 atoms, 60 k-points, spin-polarised): from 1.9 h (5 steps) to 4.7 h (7 steps) on 32 vCPUs, summing to 11 h.", "VASP, optB86b-vdW single point, with its SCF unconverged, 2 runs (40 atoms, 72 k-points, spin-polarised, light settings): 2.3 to 2.5 h each on 32 vCPUs (AMD EPYC).", "VASP, check of an input that wasn't run, unfinished: 2 s on 32 vCPUs (AMD EPYC).", "VASP, optB86b-vdW single point, unfinished (80 atoms, 40 k-points, spin-polarised, light settings): 10 h on 32 vCPUs (AMD EPYC).", "VASP, optB86b-vdW single point with band energies (40 atoms, 140 k-points, bands at 90 k-points, spin-polarised): 2.3 h on 32 vCPUs (AMD EPYC).", "Together these used 2739 vCPU-hours."]}}